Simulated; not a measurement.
{"formula": "Al2S3", "space_group": "I4_1/amd", "property": "point defect", "of": {"defect": "Mg on Al's site", "site": ["Al", "8e", 0, 0.25, 0.2047]}, "method": {"name": "r²SCAN supercell at one k-point, searched from several starting structures in PBEsol, corrected for its size, and set against HSE06's band edges", "program": "VASP 6.6.1, with our DFT code for the band edges and the permittivity, and pydefect 0.10.1 for the correction", "known_error": "Twenty-four acceptors' levels were 0.26 eV from measured ones on average, and mostly too deep, and localised holes were up to 0.8 eV too deep; formation energies were 0.5 eV off for Schottky and Frenkel pairs, nearly all in halides, and a like calculation of neutral oxygen vacancies was 0.8 eV off."}, "notes": ["The remaining notes are on the crystal's structure and ground state.", "The gap in r²SCAN is typically 20 to 30% too narrow, by our tests."], "caution": "Some of these results are doubtful; see the notes after them.", "values": {"host_band_gap_eV": 2.59, "stable_charges": [0, -1], "further_charges_may_be_stable": true, "transition_levels": [{"charges": "0/-1", "above_valence_band_eV": 0.55, "below_conduction_band_eV": 2.03, "kind": "hole localised at the defect"}], "formation_energy_with_fermi_level_at_valence_band_top_eV": {"0": 0.9, "-1": 1.45}, "formation_energy_with_fermi_level_in_mid_gap_eV": 0.16, "growth_for_these_energies": {"favours_the_defect": "most", "chemical_potentials_from_elements_at_0_K_eV": {"Mg": -3.59, "Al": -3.11}, "in_equilibrium_with": ["elemental S", "solid MgAl₂S₄ from the Materials Project"]}, "unpaired_electrons": {"0": 1, "-1": 0}, "capture_of_a_carrier": {"charge_before": 0, "captures": "electron", "zero_phonon_line_eV": 2.03, "relaxation_energy_eV": 0.74, "mean_phonon_energy_meV": 40, "huang_rhys_factor": 18.4, "classical_barrier_to_nonradiative_capture_eV": 0.57, "emission_peak_if_radiative_eV": 1.29, "emission_width_at_300_K_eV": 0.5}}, "structure": {"origin_choice": 2, "cell": {"a": 7.049, "c": 29.966}, "sites": [["Al", "8c", 0, 0, 0], ["Al", "8e", 0, 0.25, 0.2047], ["Al", "16h", 0, 0.0204, 0.6683], ["S", "16h", 0, 0.0072, 0.7496], ["S", "16h", 0, 0.013, 0.078], ["S", "16h", 0, 0.0192, 0.4131]], "relaxed_in": "r²SCAN", "starting_structure": "a calculated one from the Materials Project"}, "ground_state": {"method": "r²SCAN", "program": "our DFT code", "energy_above_hull_meV_per_atom": 0, "magnetic_order": "none"}, "notes_on_the_results": {"notes": ["Charges from +1 to −1 were calculated, in a supercell of 80 atoms whose images lie 10.0 Å apart. There, at one mean-value k-point, away from Γ, VASP relaxed eleven defect structures with PBEsol, and then, with r²SCAN, the best at each charge that the defect held. A relaxation stops, often at its first step in the second functional, once it is predicted to gain under 4 meV more in the first or 8 meV in the second, and that gain is counted. One that runs out of steps may have up to 50 meV left. The size correction (after Kumagai and Oba) uses a static permittivity of 10.2 to 10.7 by axis. Of three sites it is on the one that is lowest at a charge of −1, by 0.45 and 0.45 eV in PBEsol. Its other charges were started only there, and on another site its levels may differ.", "Aligned by the mean electrostatic potential, HSE06's valence-band top lies 0.46 eV below r²SCAN's, and its conduction-band bottom 0.05 eV above r²SCAN's, whose gap is 2.07 eV with the supercell's settings. Unless it is said below, a deep level stays put while those edges move, so its depth changes by that edge's shift.", "At the level (0/−1) the hole is localised on a pair of S that were 3.32 Å apart. Its energy is taken from the orbital that it empties, in the distorted cell with that orbital filled, since r²SCAN would spread it out, and moves with the valence-band top from r²SCAN to HSE06. It isn't known whether the defect can turn positive, since no starting structure put a second hole into the first one's distortion.", "At a charge of −1, it has 4 S at 2.39 Å, where Al had 4 S at 2.27 Å. At a charge of 0 the defect has the localised hole. It is shared by two S, which close from 3.32 to 2.99 Å and hold 41% of its orbital each.", "At a charge of 0 the defect can capture an electron from the conduction-band bottom, which frees 2.03 eV. The atoms then move, by 2.3 amu^½ Å in mass-weighted distance, and give 0.74 eV to phonons, so the emission peaks at 1.29 eV. Of that relaxation, 0.11 eV is the correction for the cell's size, mostly for the ions' polarisation beyond it. The motion and its forces are only those within the cell. By the forces that set off that motion, the phonons' mean energy is 40 meV, and so the Huang–Rhys factor is 18. That makes the band 0.40 eV wide at half its height in the cold, and 0.50 eV at 300 K. The two states' parabolas cross 0.57 eV up, which is the classical barrier to capture without light. Any error in HSE06's gap passes into these energies. Stiff modes rule the phonons' mean energy, so the Huang–Rhys factor is a lower bound. In our tests in GaN, this method's emission peaks were 0.15 to 0.9 eV too low.", "By this method a hole also traps itself in the perfect crystal, by 0.28 eV, so no more than the rest of its depth binds it to the defect.", "With the Fermi level at the valence-band top, the formation energy is 2.48 eV at a charge of +1. By these runs that charge is never stable, and in a larger cell the defect may not keep it.", "With the Fermi level less than 1.14 eV below the conduction-band bottom its energy is below zero, so it would form until it had pushed the Fermi level back.", "Only the nearest neighbours are listed, so longer bonds may be left out. HSE06 often makes so wide a gap too narrow, by a few tenths of an eV or, in the widest, by over 2 eV, so levels may lie further from one edge or both than is given, and one just inside the true gap may be missed. The edges' error also passes into the formation energies of charged states, and of those with a shallow or localised carrier."]}, "run_times": {"this_property": ["Our DFT code, r²SCAN single point (40 atoms, 25 k-points): 17 s on 4 vCPUs (AMD EPYC).", "Our DFT code, HSE06 single point with band energies (40 atoms, 25 k-points, bands at 1 k-point): 2.5 min on 32 vCPUs (AMD EPYC).", "Our DFT code, r²SCAN single point with band energies (40 atoms, 25 k-points, bands at 4 k-points): 9 s on 16 vCPUs (AMD EPYC).", "Our DFT code, r²SCAN DFPT Γ-point phonons, permittivity and Born charges with their ground state (40 atoms, 25 k-points, further k-points of its own for the field's response): 2.0 min on 16 vCPUs (AMD EPYC).", "pydefect, finite-size charge corrections, 16 runs: 2 to 5 s each on 4 vCPUs, summing to 41 s.", "Its runs, timed or not, include those on the perfect crystal, and any on an element, but not those behind its hull of competing phases."]}}